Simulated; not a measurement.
{"formula": "Na3CePu2Se6", "space_group": "C2/m", "property": "orbital make-up of the electronic states", "method": {"name": "r²SCAN+rVV10, with Löwdin's projections of the states", "program": "our DFT code", "known_error": "In our tests on 61 crystals, our DFT code and VASP agreed within 0.05 eV on a centre and 1 point on a share nine times in ten, but another choice of orbitals often changes a share by 10 to 60% of itself, and typically moves a centre by 0.1 eV, or by 0.3 for an early metal's d and 0.7 for a metal's p."}, "notes": ["Our DFT code projects the states on free atoms' orbitals, made orthogonal by Löwdin's method, and our own script averages over energy, so counts and shares are approximate.", "A shell's centre is the mean energy of the middle 80% of its filled states, over all its element's atoms, and its marks are the means around their 10% and 90% points. Its count includes its share of the bonds, so a formally empty shell has one too.", "In reality the 5f states of Pu are much changed by spin–orbit coupling and by correlation, which are left out, so their figures are only a rough guide.", "The shares of the highest filled and the lowest empty state are means over any states that are degenerate with them. Those within 0.3 eV can differ, since a flatter band nearby can outweigh that state.", "The rest of the states lies in shells that aren't named, such as most elements' outer s, or in no orbital, as between the atoms. Most metals' empty p shells aren't projected on, so their neighbours' counts and shares take in part of that weight.", "The d shells of Ce and Pu are wide enough to take in part of the neighbours' states, so their weight in the filled states can be too high.", "These states are calculated without spin–orbit coupling, which would split Ce 4f and Se 4p.", "The remaining notes are on the crystal's structure and ground state.", "r²SCAN leaves the 4f electron of trivalent Ce at the Fermi level, which can make an insulator a metal. A partly filled 4f shell has several states in r²SCAN, and a calculation can end in one that is up to 0.1 eV per atom above the lowest.", "A partly filled 5f shell has several states in r²SCAN, and a calculation can end in one that is up to 0.1 eV per atom above the lowest, with another gap and another ranking of the magnetic orders.", "r²SCAN puts the filled 5f levels of plutonium too high and the empty ones too low, so the real gap may be much wider than r²SCAN's.", "r²SCAN+rVV10 can choose the wrong magnetic order, or give one to a crystal that really has none."], "caution": "The crystal's structure or ground state is in some doubt; see the notes after the results.", "structure": {"cell": {"a": 7.392, "b": 12.725, "c": 7.244, "beta": 109.72}, "sites": [["Na", "2a", 0, 0, 0], ["Na", "4g", 0, 0.3337, 0], ["Ce", "2d", 0, 0.5, 0.5], ["Pu", "4h", 0, 0.1667, 0.5], ["Se", "4i", 0.2419, 0, 0.7378], ["Se", "8j", 0.2474, 0.3313, 0.7378]], "relaxed_in": "r²SCAN+rVV10", "starting_structure": "a calculated one from the Alexandria database"}, "values": {"filled_shells": {"Ce 5d": {"electrons_per_atom": 1.8, "centre_eV": null, "lower_mark_eV": null, "upper_mark_eV": -2.2}, "Ce 4f": {"electrons_per_atom": 1.2, "centre_eV": -0.23, "lower_mark_eV": -2.2, "upper_mark_eV": 0.0}, "Pu 6d": {"electrons_per_atom": 2.0, "centre_eV": null, "lower_mark_eV": null, "upper_mark_eV": -2.4}, "Pu 5f": {"electrons_per_atom": 5.3, "centre_eV": -1.12, "lower_mark_eV": -2.4, "upper_mark_eV": -0.6}, "Se 4p": {"electrons_per_atom": 4.7, "centre_eV": -2.87, "lower_mark_eV": -4.0, "upper_mark_eV": -1.9}}, "shares_within_0.3_eV_of_the_valence_band_top_percent": {"Ce 4f": 98, "Pu 5f": 1}, "shares_within_0.3_eV_of_the_conduction_band_bottom_percent": {"Pu 5f": 87, "Se 4p": 6, "Ce 4f": 3, "Ce 5d": 2, "Pu 6d": 1, "the rest": 2}, "shares_of_the_highest_filled_state_percent": {"Ce 4f": 99, "Pu 5f": 1}, "shares_of_the_lowest_empty_state_percent": {"Pu 5f": 91, "Ce 5d": 4, "Se 4p": 2, "Pu 6d": 2, "the rest": 1}}, "ground_state": {"method": "r²SCAN+rVV10", "program": "our DFT code", "energy_above_hull_meV_per_atom": 0, "magnetic_order": "antiferromagnetic"}, "notes_on_the_results": {"notes": ["Part of Ce 5d lies far down, among the s bands, which pull its lower mark down to −11.4 eV, and can pull its centre too, which comes out at −3.86 eV, so neither is given as a value.", "Part of Pu 6d lies far down, among the s bands, which pull its lower mark down to −12.9 eV, and can pull its centre too, which comes out at −4.71 eV, so neither is given as a value.", "Energies are from the valence-band top, and states are counted down to −12 eV, or −17 for Ce 5d, Pu 6d and Se 4p. A shell may have gaps between its marks, so its centre is a mean and needn't be a level. Weight in a distant band can pull a mark far out, and the centre too.", "The remaining notes are on the crystal's structure and ground state.", "The ground state's moments on plutonium are the spins alone, without the orbital moments that spin–orbit coupling brings. The real moments on plutonium, and their order, may be quite different, or they may vanish.", "The ground state's band edges weren't searched for again with spin–orbit coupling, so its gap with that may be too wide."]}, "run_times": {"this_property": ["Our DFT code, r²SCAN+rVV10 single point with density of states (24 atoms, 75 k-points, 320-point k-mesh for the density of states, spin-polarised): 3.6 min on 16 vCPUs (Intel Xeon)."]}}